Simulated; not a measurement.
{"formula": "YCoSn2", "space_group": "P-1", "property": "orbital make-up of the electronic states", "method": {"name": "r²SCAN, with Löwdin's projections of the states", "program": "our DFT code", "known_error": "In our tests on 61 crystals, our DFT code and VASP agreed within 0.05 eV on a centre and 1 point on a share nine times in ten, but another choice of orbitals often changes a share by 10 to 60% of itself, and typically moves a centre by 0.1 eV, or by 0.3 for an early metal's d and 0.7 for a metal's p."}, "notes": ["Our DFT code projects the states on free atoms' orbitals, made orthogonal by Löwdin's method, and our own script averages over energy, so counts and shares are approximate.", "A shell's centre is the mean energy of the middle 80% of its filled states, over all its element's atoms, and its marks are the means around their 10% and 90% points. Its count includes its share of the bonds, so a formally empty shell has one too.", "Energies are from the Fermi level, and states are counted down to −12 eV, or −17 for Y 4d, Sn 5s and Sn 5p. A shell may have gaps between its marks, so its centre is a mean and needn't be a level. Weight in a distant band can pull a mark far out, and the centre too.", "Densities of states are of both spins, and are converged to about 5%, except beside narrow peaks and in dips. Those at the Fermi level are averaged over about 0.1 eV, so beside a steep edge they take in its tail.", "The rest of the states lies in shells that aren't named, such as most elements' outer s, or in no orbital, as between the atoms. Most metals' empty p shells aren't projected on, so their neighbours' counts and shares take in part of that weight.", "The d shell of Y is wide enough to take in part of the neighbours' states, so its weight in the filled states and at the Fermi level can be too high.", "These states are calculated without spin–orbit coupling, which would split Sn 5p.", "The remaining notes are on the crystal's structure and ground state.", "r²SCAN puts the magnetic metals Cr, Fe and Co too low in energy beside many of their compounds, so one that has been made can seem unstable, most of all where that element is among its competing phases."], "caution": "The crystal's structure or ground state is in some doubt; see the notes after the results.", "values": {"filled_shells": {"Y 4d": {"electrons_per_atom": 2.1, "centre_eV": -2.38, "lower_mark_eV": -7.1, "upper_mark_eV": -0.5}, "Co 3d": {"electrons_per_atom": 8.0, "centre_eV": -1.74, "lower_mark_eV": -3.2, "upper_mark_eV": -0.7}, "Sn 5s": {"electrons_per_atom": 1.4, "centre_eV": -7.76, "lower_mark_eV": -10.1, "upper_mark_eV": -3.6}, "Sn 5p": {"electrons_per_atom": 2.9, "centre_eV": -3.06, "lower_mark_eV": -6.9, "upper_mark_eV": -0.9}}, "states_at_the_fermi_level_per_eV_per_atom": 0.3, "mean_states_per_eV_per_atom_in_ranges_from_the_fermi_level": {"−1.5 to 0 eV": 0.95, "−0.3 to 0 eV": 0.4, "0 to 0.3 eV": 0.38, "0 to 1.5 eV": 0.55}, "shares_at_the_fermi_level_percent": {"Co 3d": 38, "Sn 5p": 28, "Y 4d": 25, "Sn 5s": 3, "the rest": 6}, "states_at_the_fermi_level_per_eV_per_atom_of_its_element": {"Y 4d": 0.3, "Co 3d": 0.45, "Sn 5s": 0.016, "Sn 5p": 0.17}}, "structure": {"cell": {"a": 4.345, "b": 4.382, "c": 9.36, "alpha": 97.13, "beta": 90.03, "gamma": 90.36}, "sites": [["Y", "2i", 0.249, 0.1922, 0.2394], ["Co", "2i", 0.2502, 0.2982, 0.6525], ["Sn", "2i", 0.2501, 0.7541, 0.5], ["Sn", "2i", 0.2506, 0.3369, 0.9168]], "relaxed_in": "r²SCAN", "starting_structure": "a guess, made by putting other elements into a structure that a learned potential had relaxed, and scaling its cell"}, "ground_state": {"method": "r²SCAN", "program": "our DFT code", "energy_above_hull_meV_per_atom": 93, "magnetic_order": "antiferromagnetic"}, "notes_on_the_results": {"notes": ["Within 1.5 eV of the Fermi level the density of states, per eV and atom and averaged over about 0.1 eV, is highest (1.49) at −1.05 eV. Within 1.5 eV of the Fermi level it is lowest (0.30) at +0.95 eV.", "The remaining notes are on the crystal's structure and ground state.", "The crystal's structure is within 0.1 Å of space group P2_1/m.", "The crystal's relaxation began in space group Cmcm with 8 atoms in the primitive cell, and didn't keep that symmetry.", "Another structure of this formula, one from Alexandria in space group Cmcm, lies 14 meV per atom below the crystal.", "Only some starts reach its moments, and DFT often gives such a metal moments that the real one lacks, so this one's may not be real."]}, "run_times": {"this_property": ["Our DFT code, r²SCAN single point with density of states (16 atoms, 144 k-points, 847-point k-mesh for the density of states, spin-polarised): 8.1 min on 16 vCPUs (Intel Xeon)."]}}